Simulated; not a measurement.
{"formula": "W5B21", "space_group": "P6_3/m", "property": "the elastic constants, and the bulk, shear and Young's moduli", "method": {"name": "small strains, starting from the crystal as relaxed in LAK", "program": "VASP 6.6.1", "run_in": "LAK", "as_run": ["VASP strained the relaxed crystal, in LAK."], "by_quantity": ["elastic constant C₁₁, elastic constant C₁₂, elastic constant C₁₃, elastic constant C₃₃, elastic constant C₄₄, elastic constant C₆₆: LAK; in the model cell's axes, which needn't be the real crystal's"], "in_general": "The cell is strained slightly along each independent direction, its atoms are relaxed, and the elastic constants are read from the stresses, in the ground state's own method and magnetic order. The moduli are Hill's means for a dense polycrystal at 0 K. They say how a perfect crystal gives at first, and nothing of when it yields or breaks. Our DFT code, VASP or ABINIT gives the forces and stresses, and our own scripts fit the constants to them. Outside our DFT code they also relax the atoms, and they correct VASP's stress for its cutoff.", "caveats": ["The compound usually called WB₄ is really about WB₄.₂, with triangles of B in place of a third of the W on one site, at random. This is an ordered model of it. Stoichiometric WB₄, made under high pressure, is calculated apart."]}, "notes": ["VASP strained the relaxed crystal, in LAK."], "structure": {"cell": {"a": 8.987, "c": 6.398}, "sites": [["W", "2a", 0, 0, 0.25], ["W", "2c", "1/3", "2/3", 0.25], ["W", "6h", -0.0008, 0.3361, 0.25], ["B", "6h", 0.5487, 0.3373, 0.25], ["B", "12i", 0.1107, 0.2225, 0.0014], ["B", "12i", 0.1109, 0.5541, -0.0059], ["B", "12i", 0.2198, 0.4438, -0.0051]], "relaxed_in": "LAK", "starting_structure": "a guess, made by ordering the partly filled sites of the structure that Lech et al. measured in 2015"}, "values": {"bulk_modulus_in_GPa": 289, "shear_modulus_in_GPa": 258, "Young's_modulus_in_GPa": 596}, "notes_on_the_results": {"notes": ["Elastic constants in GPa (atoms relaxed under strains of about 2%, x along a and y in the plane of a and b): C₁₁ = 644, C₁₂ = 103, C₁₃ = 140, C₃₃ = 548, C₄₄ = 269.", "A polycrystal, by Hill's mean: bulk modulus 289 GPa, shear modulus 258 GPa, Young's modulus 596 GPa, Poisson's ratio 0.16."]}, "run_times": {"this_calculation": ["The learned potential PET-OMat, finite-difference Hessian to precondition DFT's relaxation, 4 runs (52 atoms): 20 to 41 s each on 4 vCPUs (AMD EPYC), summing to 2.0 min.", "VASP, LAK relaxation in a fixed cell for the elastic constants, 4 runs (52 atoms, 441 k-points): from 30 min (4 steps) to 5.9 h (8 steps) on 32 vCPUs, summing to 10 h.", "Together these used 323 vCPU-hours."]}}